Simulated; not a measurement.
{"material": "amorphous Mg₀.₆Si₀.₄O₁.₀₂N₀.₂₅ on GaN", "family": "amorphous insulators on GaN and silicon carbide", "design": {"channel": "GaN", "host": "Mg", "guest": "Si", "share": 0.4, "nitrogen": 0.2}, "what": "one periodic stack of amorphous Mg₀.₆Si₀.₄O₁.₀₂N₀.₂₅ and GaN(0001), with two interfaces", "formula": "Ga120Mg36H18N138O66Si24", "method": "Quenched from the melt with the learned potential PET-MAD, and partly relaxed in r²SCAN with the channel's inner planes held. The barriers use this stack's line-up, HSE06 edges for the channel, and dielectric-dependent PBE0 edges for the vibrating glass. The channel is two mirrored halves, whose backs are capped with hydrogen and face each other across a gap.", "check_against_measurements": {"summary": "Barriers for holes were compared with 18 photoemission values from three groups, mostly of simple oxides on GaN. A change of insulator within one group's values was 0.63 eV off, against 1.03 eV for predicting no change, but among the metal oxides alone it was hardly better than predicting no change. Barriers for electrons failed the same check (1.6 eV off, no better than no change), and oxynitrides, the interface's own dipole and the other properties are unchecked.", "properties": {"barrier for holes": {"bar": "missed, with an error in a change of 0.63 eV, where 0.5 was allowed and predicting no change gives 1.03", "least_change_taken_as_resolved": "0.65 eV"}}, "failed": {"barrier for electrons": "an error in a change of 1.63 eV, against a bar of 0.50 and 1.60 for predicting no change"}}, "known_limit": "Against 12 measured cases on GaN and SiC, ten of this method's conduction edges were within about 0.8 eV, as often high as low. MgO's was about 3 eV too low, and that of an oxide of Al and Ti 1.5 eV too high. So a change in the barrier for electrons between insulators was no better than predicting none.", "caveats": ["By our own rule, a cell is partly crystallised if its cations' strongest Bragg peak is over half a perfect crystal's. Glassy ones have 0.15 to 0.4 of it, and some lie between.", "The hybrid's gaps of these glasses can miss those of real films by about 2 eV either way. Silica's is 9.9 eV against a measured 8.9 (Afanas'ev and Stesmans, 2000), and MgO's barriers on GaN are 2.3 eV for holes and 0.1 for electrons, against a measured 1.2 and 2.8 (Supardan and colleagues, 2019)."], "why_null": "On GaN, this method put the conduction edge about 3 eV too low for MgO, and 1.5 eV too high for an oxide of Al and Ti, so it gives no barrier for electrons for insulators like those.", "against_photoemission": "This very pair wasn't compared. In the check's MgO on GaN, the insulator's conduction edge over the channel's valence edge is 2.91 eV below one group's measured value, and the barrier for holes is 1.12 eV above one group's measured value. Nitrogen moves the valence edge, and this design may miss by another amount.", "quench_ps": 13.8, "partly_crystallised": false, "strongest_bragg_peak_of_the_cations": 0.192, "barriers_ev": {"electrons": null, "holes": -0.062}, "r2scan_gap_at_one_k_point_ev": 0.539, "largest_force_left_ev_angstrom": 0.044, "structure_from_learned_potential": {"lattice_angstrom": [[9.567, 5.524, 0.0], [-9.567, 5.524, 0.0], [0.0, 0.0, 47.973]], "sites_fractional": [["Ga", 0.0049, 0.5031, 0.5846], ["Ga", 0.1727, 0.8379, 0.582], ["Ga", 0.0059, 0.0067, 0.5826], ["Ga", 0.1642, 0.3295, 0.5869], ["Ga", 0.337, 0.6691, 0.5842], ["Ga", 0.3342, 0.167, 0.5844], ["Ga", 0.5002, 0.5037, 0.5773], ["Ga", 0.6774, 0.8467, 0.5873], ["Ga", 0.5018, 0.0031, 0.5839], ["Ga", 0.6752, 0.34, 0.584], ["Ga", 0.8367, 0.6655, 0.5843], ["Ga", 0.8324, 0.1713, 0.5854], ["N", 0.1696, 0.6687, 0.5712], ["N", 0.3375, 0.0046, 0.5697], ["N", 0.1731, 0.1713, 0.5704], ["N", 0.3306, 0.4975, 0.5709], ["N", 0.5055, 0.8373, 0.5719], ["N", 0.5044, 0.3366, 0.5724], ["N", 0.6709, 0.6723, 0.5729], ["N", 0.8393, 0.0083, 0.5712], ["N", 0.6666, 0.1706, 0.5711], ["N", 0.839, 0.5036, 0.5703], ["N", 0.0003, 0.8342, 0.5715], ["N", 1.0, 0.3354, 0.5719], ["Ga", 0.1667, 0.6663, 0.5304], ["Ga", 0.3343, 0.0008, 0.5298], ["Ga", 0.1678, 0.168, 0.5303], ["Ga", 0.3303, 0.499, 0.5299], ["Ga", 0.501, 0.834, 0.5311], ["Ga", 0.5004, 0.3316, 0.53], ["Ga", 0.6693, 0.6699, 0.5303], ["Ga", 0.8338, 0.0014, 0.5307], ["Ga", 0.6669, 0.1668, 0.5305], ["Ga", 0.8346, 0.5004, 0.5301], ["Ga", 0.0002, 0.8337, 0.5304], ["Ga", 0.9997, 0.3331, 0.5311], ["N", 0.0, 0.5, 0.5174], ["N", 0.1667, 0.8333, 0.5174], ["N", 0.0, 0.0, 0.5174], ["N", 0.1667, 0.3333, 0.5174], ["N", 0.3333, 0.6667, 0.5174], ["N", 0.3333, 0.1667, 0.5174], ["N", 0.5, 0.5, 0.5174], ["N", 0.6667, 0.8333, 0.5174], ["N", 0.5, 0.0, 0.5174], ["N", 0.6667, 0.3333, 0.5174], ["N", 0.8333, 0.6667, 0.5174], ["N", 0.8333, 0.1667, 0.5174], ["Ga", 0.0, 0.5, 0.4766], ["Ga", 0.1667, 0.8333, 0.4766], ["Ga", 0.0, 0.0, 0.4766], ["Ga", 0.1667, 0.3333, 0.4766], ["Ga", 0.3333, 0.6667, 0.4766], ["Ga", 0.3333, 0.1667, 0.4766], ["Ga", 0.5, 0.5, 0.4766], ["Ga", 0.6667, 0.8333, 0.4766], ["Ga", 0.5, 0.0, 0.4766], ["Ga", 0.6667, 0.3333, 0.4766], ["Ga", 0.8333, 0.6667, 0.4766], ["Ga", 0.8333, 0.1667, 0.4766], ["N", 0.1667, 0.6667, 0.4632], ["N", 0.3333, 1.0, 0.4632], ["N", 0.1667, 0.1667, 0.4632], ["N", 0.3333, 0.5, 0.4632], ["N", 0.5, 0.8333, 0.4632], ["N", 0.5, 0.3333, 0.4632], ["N", 0.6667, 0.6667, 0.4632], ["N", 0.8333, 1.0, 0.4632], ["N", 0.6667, 0.1667, 0.4632], ["N", 0.8333, 0.5, 0.4632], ["N", 0.0, 0.8333, 0.4632], ["N", 1.0, 0.3333, 0.4632], ["Ga", 0.1667, 0.6667, 0.4225], ["Ga", 0.3333, 1.0, 0.4225], ["Ga", 0.1667, 0.1667, 0.4225], ["Ga", 0.3333, 0.5, 0.4225], ["Ga", 0.5, 0.8333, 0.4225], ["Ga", 0.5, 0.3333, 0.4225], ["Ga", 0.6667, 0.6667, 0.4225], ["Ga", 0.8333, 1.0, 0.4225], ["Ga", 0.6667, 0.1667, 0.4225], ["Ga", 0.8333, 0.5, 0.4225], ["Ga", 0.0, 0.8333, 0.4225], ["Ga", 1.0, 0.3333, 0.4225], ["N", 0.0, 0.5, 0.4091], ["N", 0.1667, 0.8333, 0.4091], ["N", 0.0, 0.0, 0.4091], ["N", 0.1667, 0.3333, 0.4091], ["N", 0.3333, 0.6667, 0.4091], ["N", 0.3333, 0.1667, 0.4091], ["N", 0.5, 0.5, 0.4091], ["N", 0.6667, 0.8333, 0.4091], ["N", 0.5, 0.0, 0.4091], ["N", 0.6667, 0.3333, 0.4091], ["N", 0.8333, 0.6667, 0.4091], ["N", 0.8333, 0.1667, 0.4091], ["Ga", 0.0, 0.5, 0.3683], ["Ga", 0.1667, 0.8333, 0.3683], ["Ga", 0.0, 0.0, 0.3683], ["Ga", 0.1667, 0.3333, 0.3683], ["Ga", 0.3333, 0.6667, 0.3683], ["Ga", 0.3333, 0.1667, 0.3683], ["Ga", 0.5, 0.5, 0.3683], ["Ga", 0.6667, 0.8333, 0.3683], ["Ga", 0.5, 0.0, 0.3683], ["Ga", 0.6667, 0.3333, 0.3683], ["Ga", 0.8333, 0.6667, 0.3683], ["Ga", 0.8333, 0.1667, 0.3683], ["N", 0.1667, 0.6667, 0.355], ["N", 0.3333, 1.0, 0.355], ["N", 0.1667, 0.1667, 0.355], ["N", 0.3333, 0.5, 0.355], ["N", 0.5, 0.8333, 0.355], ["N", 0.5, 0.3333, 0.355], ["N", 0.6667, 0.6667, 0.355], ["N", 0.8333, 1.0, 0.355], ["N", 0.6667, 0.1667, 0.355], ["N", 0.8333, 0.5, 0.355], ["N", 0.0, 0.8333, 0.355], ["N", 1.0, 0.3333, 0.355], ["H", 0.3333, 1.0, 0.3337], ["H", 0.1667, 0.1667, 0.3337], ["H", 0.3333, 0.5, 0.3337], ["H", 0.5, 0.8333, 0.3337], ["H", 0.6667, 0.6667, 0.3337], ["H", 0.6667, 0.1667, 0.3337], ["H", 0.8333, 0.5, 0.3337], ["H", 0.0, 0.8333, 0.3337], ["H", 1.0, 0.3333, 0.3337], ["Ga", 0.9965, 0.4958, 0.9997], ["Ga", 0.1661, 0.8345, 0.0018], ["Ga", 0.9982, 0.9957, 0.9997], ["Ga", 0.1638, 0.3288, 0.0024], ["Ga", 0.3341, 0.6653, 0.0026], ["Ga", 0.3298, 0.1705, 0.9979], ["Ga", 0.4986, 0.498, 0.9986], ["Ga", 0.6669, 0.8306, 0.0012], ["Ga", 0.5017, 0.9966, 0.0015], ["Ga", 0.6628, 0.3343, 0.9982], ["Ga", 0.8401, 0.6657, 0.9978], ["Ga", 0.8341, 0.1669, 0.0016], ["N", 0.1653, 0.666, 0.0131], ["N", 0.3352, 0.0032, 0.0121], ["N", 0.1633, 0.1627, 0.014], ["N", 0.3315, 0.4965, 0.0132], ["N", 0.5, 0.8313, 0.0153], ["N", 0.496, 0.3317, 0.013], ["N", 0.6688, 0.6627, 0.0126], ["N", 0.8342, 0.9995, 0.0136], ["N", 0.6661, 0.1671, 0.0125], ["N", 0.8318, 0.4976, 0.013], ["N", 0.0003, 0.8327, 0.0142], ["N", 0.9998, 0.3323, 0.0147], ["Ga", 0.1659, 0.6662, 0.0543], ["Ga", 0.3337, 0.0013, 0.0538], ["Ga", 0.1665, 0.1655, 0.0544], ["Ga", 0.334, 0.4993, 0.0544], ["Ga", 0.5006, 0.8335, 0.0552], ["Ga", 0.4996, 0.3331, 0.0535], ["Ga", 0.6674, 0.6655, 0.0535], ["Ga", 0.8339, 0.9999, 0.0543], ["Ga", 0.6668, 0.1677, 0.0539], ["Ga", 0.8328, 0.5, 0.0536], ["Ga", 0.9991, 0.8328, 0.0545], ["Ga", 0.0001, 0.3336, 0.0549], ["N", 0.0, 0.5, 0.0675], ["N", 0.1667, 0.8333, 0.0675], ["N", 0.0, 0.0, 0.0675], ["N", 0.1667, 0.3333, 0.0675], ["N", 0.3333, 0.6667, 0.0675], ["N", 0.3333, 0.1667, 0.0675], ["N", 0.5, 0.5, 0.0675], ["N", 0.6667, 0.8333, 0.0675], ["N", 0.5, 0.0, 0.0675], ["N", 0.6667, 0.3333, 0.0675], ["N", 0.8333, 0.6667, 0.0675], ["N", 0.8333, 0.1667, 0.0675], ["Ga", 0.0, 0.5, 0.1083], ["Ga", 0.1667, 0.8333, 0.1083], ["Ga", 0.0, 0.0, 0.1083], ["Ga", 0.1667, 0.3333, 0.1083], ["Ga", 0.3333, 0.6667, 0.1083], ["Ga", 0.3333, 0.1667, 0.1083], ["Ga", 0.5, 0.5, 0.1083], ["Ga", 0.6667, 0.8333, 0.1083], ["Ga", 0.5, 0.0, 0.1083], ["Ga", 0.6667, 0.3333, 0.1083], ["Ga", 0.8333, 0.6667, 0.1083], ["Ga", 0.8333, 0.1667, 0.1083], ["N", 0.1667, 0.6667, 0.1216], ["N", 0.3333, 1.0, 0.1216], ["N", 0.1667, 0.1667, 0.1216], ["N", 0.3333, 0.5, 0.1216], ["N", 0.5, 0.8333, 0.1216], ["N", 0.5, 0.3333, 0.1216], ["N", 0.6667, 0.6667, 0.1216], ["N", 0.8333, 1.0, 0.1216], ["N", 0.6667, 0.1667, 0.1216], ["N", 0.8333, 0.5, 0.1216], ["N", 0.0, 0.8333, 0.1216], ["N", 1.0, 0.3333, 0.1216], ["Ga", 0.1667, 0.6667, 0.1624], ["Ga", 0.3333, 1.0, 0.1624], ["Ga", 0.1667, 0.1667, 0.1624], ["Ga", 0.3333, 0.5, 0.1624], ["Ga", 0.5, 0.8333, 0.1624], ["Ga", 0.5, 0.3333, 0.1624], ["Ga", 0.6667, 0.6667, 0.1624], ["Ga", 0.8333, 1.0, 0.1624], ["Ga", 0.6667, 0.1667, 0.1624], ["Ga", 0.8333, 0.5, 0.1624], ["Ga", 0.0, 0.8333, 0.1624], ["Ga", 1.0, 0.3333, 0.1624], ["N", 0.0, 0.5, 0.1758], ["N", 0.1667, 0.8333, 0.1758], ["N", 0.0, 0.0, 0.1758], ["N", 0.1667, 0.3333, 0.1758], ["N", 0.3333, 0.6667, 0.1758], ["N", 0.3333, 0.1667, 0.1758], ["N", 0.5, 0.5, 0.1758], ["N", 0.6667, 0.8333, 0.1758], ["N", 0.5, 0.0, 0.1758], ["N", 0.6667, 0.3333, 0.1758], ["N", 0.8333, 0.6667, 0.1758], ["N", 0.8333, 0.1667, 0.1758], ["Ga", 0.0, 0.5, 0.2166], ["Ga", 0.1667, 0.8333, 0.2166], ["Ga", 0.0, 0.0, 0.2166], ["Ga", 0.1667, 0.3333, 0.2166], ["Ga", 0.3333, 0.6667, 0.2166], ["Ga", 0.3333, 0.1667, 0.2166], ["Ga", 0.5, 0.5, 0.2166], ["Ga", 0.6667, 0.8333, 0.2166], ["Ga", 0.5, 0.0, 0.2166], ["Ga", 0.6667, 0.3333, 0.2166], ["Ga", 0.8333, 0.6667, 0.2166], ["Ga", 0.8333, 0.1667, 0.2166], ["N", 0.1667, 0.6667, 0.2299], ["N", 0.3333, 1.0, 0.2299], ["N", 0.1667, 0.1667, 0.2299], ["N", 0.3333, 0.5, 0.2299], ["N", 0.5, 0.8333, 0.2299], ["N", 0.5, 0.3333, 0.2299], ["N", 0.6667, 0.6667, 0.2299], ["N", 0.8333, 1.0, 0.2299], ["N", 0.6667, 0.1667, 0.2299], ["N", 0.8333, 0.5, 0.2299], ["N", 0.0, 0.8333, 0.2299], ["N", 1.0, 0.3333, 0.2299], ["H", 0.3333, 1.0, 0.2512], ["H", 0.1667, 0.1667, 0.2512], ["H", 0.3333, 0.5, 0.2512], ["H", 0.5, 0.8333, 0.2512], ["H", 0.6667, 0.6667, 0.2512], ["H", 0.6667, 0.1667, 0.2512], ["H", 0.8333, 0.5, 0.2512], ["H", 0.0, 0.8333, 0.2512], ["H", 1.0, 0.3333, 0.2512], ["O", 0.4978, 0.5046, 0.96], ["O", 0.0005, 0.5067, 0.6246], ["Si", 0.4723, 0.4219, 0.7864], ["O", 0.9752, 0.9483, 0.7128], ["O", 0.8652, 0.6673, 0.7153], ["O", 0.1791, 0.1598, 0.6652], ["Mg", 0.255, 0.7997, 0.6917], ["Mg", 0.4277, 0.4881, 0.848], ["Mg", 0.3469, 0.0125, 0.9465], ["O", 0.6488, 0.341, 0.9605], ["O", 0.2603, 0.716, 0.7963], ["O", 0.3938, 0.472, 0.8086], ["O", 0.3196, 0.1851, 0.7183], ["Mg", 0.4194, 0.7776, 0.8828], ["Si", 0.2532, 0.2919, 0.8938], ["O", 0.9954, 0.3391, 0.917], ["Si", 0.859, 0.5048, 0.6365], ["Mg", 0.0155, 0.9624, 0.8843], ["O", 0.8624, 0.1836, 0.9622], ["Mg", 0.1649, 0.6676, 0.8327], ["N", 0.4776, 0.4854, 0.6778], ["N", 0.3028, 0.8274, 0.8557], ["Mg", 0.644, 0.453, 0.6812], ["O", 0.5365, 0.2573, 0.6691], ["N", 0.8685, 0.6879, 0.9584], ["Mg", 0.7436, 0.9453, 0.8701], ["N", 0.3166, 0.9494, 0.766], ["O", 0.1594, 0.8381, 0.9611], ["Si", 0.5863, 0.9163, 0.6958], ["O", 0.395, 0.2716, 0.899], ["Si", 0.7336, 0.2818, 0.7452], ["O", 0.5995, 0.5502, 0.7694], ["O", 0.9661, 0.1185, 0.7489], ["Si", 0.4297, 0.5989, 0.69], ["Si", 0.9532, 0.3998, 0.8327], ["O", 0.6181, 0.51, 0.8607], ["Mg", 0.9195, 0.5154, 0.713], ["O", 0.4903, 0.2928, 0.7995], ["Mg", 0.1771, 0.4962, 0.6423], ["N", 0.6518, 0.8316, 0.9623], ["Si", 0.1504, 0.1507, 0.9468], ["N", 0.4032, 0.022, 0.9075], ["Mg", 0.8091, 0.4211, 0.936], ["O", 0.3357, 0.6459, 0.6212], ["Mg", 0.9492, 0.1758, 0.8957], ["N", 0.4717, 0.1497, 0.854], ["Si", 0.2158, 0.5185, 0.7134], ["N", 0.1413, 0.3087, 0.625], ["N", 0.1191, 0.1601, 0.9125], ["Si", 0.0781, 0.1987, 0.8408], ["Mg", 0.6175, 0.2129, 0.8094], ["O", 0.0816, 0.3845, 0.768], ["O", 0.4493, 0.9244, 0.7052], ["N", 0.2391, 0.301, 0.8587], ["O", 0.9206, 0.0883, 0.6572], ["O", 0.8079, 0.8252, 0.7575], ["Mg", 0.134, 0.4954, 0.8944], ["N", 0.0061, 0.4762, 0.9608], ["Si", 0.3731, 0.1173, 0.8849], ["Mg", 0.3595, 0.3821, 0.7261], ["Mg", 0.4396, 0.1175, 0.6992], ["O", 0.8653, 0.6487, 0.6231], ["Mg", 0.813, 0.0002, 0.9443], ["O", 0.4857, 0.9601, 0.9622], ["O", 0.3356, 0.3283, 0.7652], ["O", 0.5797, 0.9753, 0.8643], ["Mg", 0.3089, 0.1721, 0.8341], ["O", 0.7064, 0.315, 0.9031], ["Si", 0.6432, 0.6451, 0.88], ["Mg", 0.8054, 0.6317, 0.7572], ["Mg", 0.6236, 0.1052, 0.9015], ["O", 0.2077, 0.6797, 0.9082], ["Mg", 0.6848, 0.668, 0.9481], ["Mg", 0.3783, 0.2874, 0.6584], ["Si", 0.0738, 0.1534, 0.6412], ["O", 0.7181, 0.3705, 0.6223], ["O", 0.143, 0.8472, 0.7203], ["N", 0.3078, 0.1728, 0.9581], ["Mg", 0.1341, 0.1487, 0.7036], ["O", 0.3453, 0.1516, 0.6231], ["O", 0.8757, 0.2892, 0.7302], ["Mg", 0.5601, 0.0113, 0.7454], ["Si", 0.4487, 0.978, 0.8477], ["Mg", 0.17, 0.6635, 0.9471], ["Mg", 0.4302, 0.5782, 0.9279], ["Mg", 0.0893, 0.5722, 0.7736], ["Si", 0.0145, 0.2833, 0.7413], ["O", 0.1473, 0.162, 0.8135], ["Mg", 0.6332, 0.1874, 0.6454], ["O", 0.837, 0.4869, 0.6699], ["N", 0.0078, 0.9906, 0.9588], ["O", 0.7829, 0.3171, 0.8367], ["O", 0.283, 0.4441, 0.9055], ["Si", 0.5021, 0.8248, 0.9517], ["O", 0.6644, 0.0255, 0.6687], ["Si", 0.0019, 0.3283, 0.9505], ["N", 0.3927, 0.5863, 0.7251], ["O", 0.5034, 0.8539, 0.7705], ["O", 0.0476, 0.849, 0.9141], ["N", 0.2669, 0.587, 0.6796], ["Si", 0.7671, 0.0223, 0.6427], ["O", 0.6066, 0.5895, 0.9123], ["O", 0.6867, 0.1892, 0.7731], ["Mg", 0.4946, 0.3386, 0.9393], ["O", 0.0003, 0.5216, 0.8098], ["O", 0.7882, 0.7936, 0.8778], ["Si", 0.3838, 0.8684, 0.7873], ["O", 0.5125, 0.6688, 0.8684], ["O", 0.3202, 0.976, 0.6673], ["O", 0.0482, 0.4922, 0.8594], ["N", 0.6949, 0.8688, 0.6257], ["Si", 0.3315, 0.0024, 0.6347], ["O", 0.0938, 0.9794, 0.76], ["O", 0.13, 0.2918, 0.9617], ["O", 0.0311, 0.8007, 0.673], ["O", 0.7655, 0.0418, 0.908], ["Si", 0.9443, 0.9627, 0.7473], ["O", 0.4739, 0.9888, 0.8127], ["Si", 0.1469, 0.8607, 0.7558], ["Mg", 0.5843, 0.7474, 0.7524], ["O", 0.3512, 0.6846, 0.9634], ["O", 0.603, 0.1895, 0.7245], ["Mg", 0.0118, 0.8392, 0.6364], ["O", 0.0336, 0.014, 0.6207], ["N", 0.1386, 0.336, 0.7158], ["O", 0.0289, 0.3042, 0.8244], ["O", 0.5457, 0.7659, 0.6801], ["O", 0.7777, 0.1504, 0.623], ["Si", 0.9934, 0.8115, 0.7041], ["Mg", 0.2093, 0.8448, 0.8922], ["Mg", 0.5068, 0.7434, 0.6405], ["N", 0.95, 0.0801, 0.8603], ["O", 0.1924, 0.8699, 0.6202], ["O", 0.1161, 0.5793, 0.7249], ["O", 0.6679, 0.9299, 0.7238], ["Mg", 0.1937, 0.3406, 0.7934], ["O", 0.0236, 0.7122, 0.7664], ["O", 0.4891, 0.7825, 0.9196], ["Si", 0.0107, 0.8355, 0.9472], ["Mg", 0.318, 0.1423, 0.7595], ["Mg", 0.6673, 0.3563, 0.8661], ["O", 0.7846, 0.4462, 0.7451], ["O", 0.2131, 0.0313, 0.8712], ["O", 0.4787, 0.0154, 0.6226]]}, "structure_after_r2scan": {"lattice_angstrom": [[9.567, 5.524, 0.0], [-9.567, 5.524, 0.0], [0.0, 0.0, 47.973]], "sites_fractional": [["Ga", 0.0049, 0.5028, 0.5844], ["Ga", 0.1729, 0.838, 0.5824], ["Ga", 0.0051, 0.0064, 0.5833], ["Ga", 0.1627, 0.3285, 0.5871], ["Ga", 0.3406, 0.6695, 0.5858], ["Ga", 0.3334, 0.168, 0.5839], ["Ga", 0.4984, 0.5026, 0.5782], ["Ga", 0.6765, 0.8476, 0.5884], ["Ga", 0.5018, 0.005, 0.5848], ["Ga", 0.675, 0.339, 0.5838], ["Ga", 0.8359, 0.6648, 0.5846], ["Ga", 0.8317, 0.1706, 0.5858], ["N", 0.1722, 0.6693, 0.5718], ["N", 0.3372, 0.0048, 0.5698], ["N", 0.1713, 0.1702, 0.5703], ["N", 0.3294, 0.4966, 0.5707], ["N", 0.5056, 0.8392, 0.5723], ["N", 0.5046, 0.3368, 0.5721], ["N", 0.6697, 0.6716, 0.5732], ["N", 0.8388, 0.008, 0.5714], ["N", 0.6665, 0.1703, 0.571], ["N", 0.8391, 0.504, 0.5702], ["N", 0.0001, 0.834, 0.5717], ["N", 0.9986, 0.3348, 0.5717], ["Ga", 0.1675, 0.6665, 0.5309], ["Ga", 0.3345, 0.0008, 0.53], ["Ga", 0.1672, 0.1678, 0.5304], ["Ga", 0.3302, 0.499, 0.5302], ["Ga", 0.5009, 0.8344, 0.5316], ["Ga", 0.5005, 0.3321, 0.5302], ["Ga", 0.6689, 0.6699, 0.5308], ["Ga", 0.8337, 0.0015, 0.5311], ["Ga", 0.6668, 0.1664, 0.5307], ["Ga", 0.8347, 0.5005, 0.5302], ["Ga", 0.0001, 0.8338, 0.5307], ["Ga", 0.9993, 0.3328, 0.5312], ["N", 0.0, 0.5, 0.5174], ["N", 0.1667, 0.8333, 0.5174], ["N", 0.0, 0.0, 0.5174], ["N", 0.1667, 0.3333, 0.5174], ["N", 0.3333, 0.6667, 0.5174], ["N", 0.3333, 0.1667, 0.5174], ["N", 0.5, 0.5, 0.5174], ["N", 0.6667, 0.8333, 0.5174], ["N", 0.5, 0.0, 0.5174], ["N", 0.6667, 0.3333, 0.5174], ["N", 0.8333, 0.6667, 0.5174], ["N", 0.8333, 0.1667, 0.5174], ["Ga", 0.0, 0.5, 0.4766], ["Ga", 0.1667, 0.8333, 0.4766], ["Ga", 0.0, 0.0, 0.4766], ["Ga", 0.1667, 0.3333, 0.4766], ["Ga", 0.3333, 0.6667, 0.4766], ["Ga", 0.3333, 0.1667, 0.4766], ["Ga", 0.5, 0.5, 0.4766], ["Ga", 0.6667, 0.8333, 0.4766], ["Ga", 0.5, 0.0, 0.4766], ["Ga", 0.6667, 0.3333, 0.4766], ["Ga", 0.8333, 0.6667, 0.4766], ["Ga", 0.8333, 0.1667, 0.4766], ["N", 0.1667, 0.6667, 0.4632], ["N", 0.3333, 1.0, 0.4632], ["N", 0.1667, 0.1667, 0.4632], ["N", 0.3333, 0.5, 0.4632], ["N", 0.5, 0.8333, 0.4632], ["N", 0.5, 0.3333, 0.4632], ["N", 0.6667, 0.6667, 0.4632], ["N", 0.8333, 1.0, 0.4632], ["N", 0.6667, 0.1667, 0.4632], ["N", 0.8333, 0.5, 0.4632], ["N", 0.0, 0.8333, 0.4632], ["N", 1.0, 0.3333, 0.4632], ["Ga", 0.1667, 0.6667, 0.4225], ["Ga", 0.3333, 1.0, 0.4225], ["Ga", 0.1667, 0.1667, 0.4225], ["Ga", 0.3333, 0.5, 0.4225], ["Ga", 0.5, 0.8333, 0.4225], ["Ga", 0.5, 0.3333, 0.4225], ["Ga", 0.6667, 0.6667, 0.4225], ["Ga", 0.8333, 1.0, 0.4225], ["Ga", 0.6667, 0.1667, 0.4225], ["Ga", 0.8333, 0.5, 0.4225], ["Ga", 0.0, 0.8333, 0.4225], ["Ga", 1.0, 0.3333, 0.4225], ["N", 0.0, 0.5, 0.4091], ["N", 0.1667, 0.8333, 0.4091], ["N", 0.0, 0.0, 0.4091], ["N", 0.1667, 0.3333, 0.4091], ["N", 0.3333, 0.6667, 0.4091], ["N", 0.3333, 0.1667, 0.4091], ["N", 0.5, 0.5, 0.4091], ["N", 0.6667, 0.8333, 0.4091], ["N", 0.5, 0.0, 0.4091], ["N", 0.6667, 0.3333, 0.4091], ["N", 0.8333, 0.6667, 0.4091], ["N", 0.8333, 0.1667, 0.4091], ["Ga", 0.0, 0.5, 0.3683], ["Ga", 0.1667, 0.8333, 0.3683], ["Ga", 0.0, 0.0, 0.3683], ["Ga", 0.1667, 0.3333, 0.3683], ["Ga", 0.3333, 0.6667, 0.3683], ["Ga", 0.3333, 0.1667, 0.3683], ["Ga", 0.5, 0.5, 0.3683], ["Ga", 0.6667, 0.8333, 0.3683], ["Ga", 0.5, 0.0, 0.3683], ["Ga", 0.6667, 0.3333, 0.3683], ["Ga", 0.8333, 0.6667, 0.3683], ["Ga", 0.8333, 0.1667, 0.3683], ["N", 0.1667, 0.6667, 0.355], ["N", 0.3333, 1.0, 0.355], ["N", 0.1667, 0.1667, 0.355], ["N", 0.3333, 0.5, 0.355], ["N", 0.5, 0.8333, 0.355], ["N", 0.5, 0.3333, 0.355], ["N", 0.6667, 0.6667, 0.355], ["N", 0.8333, 1.0, 0.355], ["N", 0.6667, 0.1667, 0.355], ["N", 0.8333, 0.5, 0.355], ["N", 0.0, 0.8333, 0.355], ["N", 1.0, 0.3333, 0.355], ["H", 0.3333, 1.0, 0.3337], ["H", 0.1667, 0.1667, 0.3337], ["H", 0.3333, 0.5, 0.3337], ["H", 0.5, 0.8333, 0.3337], ["H", 0.6667, 0.6667, 0.3337], ["H", 0.6667, 0.1667, 0.3337], ["H", 0.8333, 0.5, 0.3337], ["H", 0.0, 0.8333, 0.3337], ["H", 1.0, 0.3333, 0.3337], ["Ga", 0.994, 0.4934, 0.9999], ["Ga", 0.1635, 0.8325, 0.0017], ["Ga", 0.9966, 0.9938, 0.0001], ["Ga", 0.1621, 0.3272, 0.0024], ["Ga", 0.3315, 0.6638, 0.0027], ["Ga", 0.3284, 0.1695, 0.9974], ["Ga", 0.4963, 0.4962, 0.9988], ["Ga", 0.6638, 0.8278, 0.001], ["Ga", 0.4998, 0.9947, 0.0011], ["Ga", 0.6618, 0.3333, 0.9976], ["Ga", 0.8367, 0.6649, 0.9984], ["Ga", 0.8322, 0.1646, 0.0019], ["N", 0.1631, 0.6644, 0.0133], ["N", 0.3336, 0.0015, 0.012], ["N", 0.1623, 0.1619, 0.014], ["N", 0.3292, 0.4952, 0.0133], ["N", 0.4978, 0.83, 0.0153], ["N", 0.4952, 0.3301, 0.0128], ["N", 0.6658, 0.6611, 0.0132], ["N", 0.8318, 0.9971, 0.0137], ["N", 0.6644, 0.1654, 0.0124], ["N", 0.8298, 0.4959, 0.0131], ["N", 0.9993, 0.8317, 0.0147], ["N", 0.9982, 0.3299, 0.0149], ["Ga", 0.1655, 0.6662, 0.0542], ["Ga", 0.3335, 0.0012, 0.0535], ["Ga", 0.1664, 0.1655, 0.0542], ["Ga", 0.3337, 0.4991, 0.0543], ["Ga", 0.5004, 0.8335, 0.055], ["Ga", 0.4995, 0.3329, 0.0532], ["Ga", 0.6669, 0.6654, 0.0535], ["Ga", 0.8335, 0.9995, 0.0542], ["Ga", 0.6664, 0.1675, 0.0536], ["Ga", 0.8323, 0.4996, 0.0534], ["Ga", 0.9991, 0.8328, 0.0545], ["Ga", 1.0, 0.3334, 0.0549], ["N", 0.0, 0.5, 0.0675], ["N", 0.1667, 0.8333, 0.0675], ["N", 0.0, 0.0, 0.0675], ["N", 0.1667, 0.3333, 0.0675], ["N", 0.3333, 0.6667, 0.0675], ["N", 0.3333, 0.1667, 0.0675], ["N", 0.5, 0.5, 0.0675], ["N", 0.6667, 0.8333, 0.0675], ["N", 0.5, 0.0, 0.0675], ["N", 0.6667, 0.3333, 0.0675], ["N", 0.8333, 0.6667, 0.0675], ["N", 0.8333, 0.1667, 0.0675], ["Ga", 0.0, 0.5, 0.1083], ["Ga", 0.1667, 0.8333, 0.1083], ["Ga", 0.0, 0.0, 0.1083], ["Ga", 0.1667, 0.3333, 0.1083], ["Ga", 0.3333, 0.6667, 0.1083], ["Ga", 0.3333, 0.1667, 0.1083], ["Ga", 0.5, 0.5, 0.1083], ["Ga", 0.6667, 0.8333, 0.1083], ["Ga", 0.5, 0.0, 0.1083], ["Ga", 0.6667, 0.3333, 0.1083], ["Ga", 0.8333, 0.6667, 0.1083], ["Ga", 0.8333, 0.1667, 0.1083], ["N", 0.1667, 0.6667, 0.1216], ["N", 0.3333, 1.0, 0.1216], ["N", 0.1667, 0.1667, 0.1216], ["N", 0.3333, 0.5, 0.1216], ["N", 0.5, 0.8333, 0.1216], ["N", 0.5, 0.3333, 0.1216], ["N", 0.6667, 0.6667, 0.1216], ["N", 0.8333, 1.0, 0.1216], ["N", 0.6667, 0.1667, 0.1216], ["N", 0.8333, 0.5, 0.1216], ["N", 0.0, 0.8333, 0.1216], ["N", 1.0, 0.3333, 0.1216], ["Ga", 0.1667, 0.6667, 0.1624], ["Ga", 0.3333, 1.0, 0.1624], ["Ga", 0.1667, 0.1667, 0.1624], ["Ga", 0.3333, 0.5, 0.1624], ["Ga", 0.5, 0.8333, 0.1624], ["Ga", 0.5, 0.3333, 0.1624], ["Ga", 0.6667, 0.6667, 0.1624], ["Ga", 0.8333, 1.0, 0.1624], ["Ga", 0.6667, 0.1667, 0.1624], ["Ga", 0.8333, 0.5, 0.1624], ["Ga", 0.0, 0.8333, 0.1624], ["Ga", 1.0, 0.3333, 0.1624], ["N", 0.0, 0.5, 0.1758], ["N", 0.1667, 0.8333, 0.1758], ["N", 0.0, 0.0, 0.1758], ["N", 0.1667, 0.3333, 0.1758], ["N", 0.3333, 0.6667, 0.1758], ["N", 0.3333, 0.1667, 0.1758], ["N", 0.5, 0.5, 0.1758], ["N", 0.6667, 0.8333, 0.1758], ["N", 0.5, 0.0, 0.1758], ["N", 0.6667, 0.3333, 0.1758], ["N", 0.8333, 0.6667, 0.1758], ["N", 0.8333, 0.1667, 0.1758], ["Ga", 0.0, 0.5, 0.2166], ["Ga", 0.1667, 0.8333, 0.2166], ["Ga", 0.0, 0.0, 0.2166], ["Ga", 0.1667, 0.3333, 0.2166], ["Ga", 0.3333, 0.6667, 0.2166], ["Ga", 0.3333, 0.1667, 0.2166], ["Ga", 0.5, 0.5, 0.2166], ["Ga", 0.6667, 0.8333, 0.2166], ["Ga", 0.5, 0.0, 0.2166], ["Ga", 0.6667, 0.3333, 0.2166], ["Ga", 0.8333, 0.6667, 0.2166], ["Ga", 0.8333, 0.1667, 0.2166], ["N", 0.1667, 0.6667, 0.2299], ["N", 0.3333, 1.0, 0.2299], ["N", 0.1667, 0.1667, 0.2299], ["N", 0.3333, 0.5, 0.2299], ["N", 0.5, 0.8333, 0.2299], ["N", 0.5, 0.3333, 0.2299], ["N", 0.6667, 0.6667, 0.2299], ["N", 0.8333, 1.0, 0.2299], ["N", 0.6667, 0.1667, 0.2299], ["N", 0.8333, 0.5, 0.2299], ["N", 0.0, 0.8333, 0.2299], ["N", 1.0, 0.3333, 0.2299], ["H", 0.3333, 1.0, 0.2512], ["H", 0.1667, 0.1667, 0.2512], ["H", 0.3333, 0.5, 0.2512], ["H", 0.5, 0.8333, 0.2512], ["H", 0.6667, 0.6667, 0.2512], ["H", 0.6667, 0.1667, 0.2512], ["H", 0.8333, 0.5, 0.2512], ["H", 0.0, 0.8333, 0.2512], ["H", 1.0, 0.3333, 0.2512], ["O", 0.4925, 0.4993, 0.9606], ["O", 0.0009, 0.5073, 0.624], ["Si", 0.4477, 0.3969, 0.7874], ["O", 0.9553, 0.926, 0.7107], ["O", 0.8375, 0.6433, 0.7115], ["O", 0.1751, 0.1638, 0.6656], ["Mg", 0.2373, 0.8031, 0.6888], ["Mg", 0.4085, 0.4716, 0.8485], ["Mg", 0.3393, 0.0065, 0.9462], ["O", 0.647, 0.3341, 0.9599], ["O", 0.2383, 0.6953, 0.7956], ["O", 0.376, 0.454, 0.8094], ["O", 0.3033, 0.1763, 0.7195], ["Mg", 0.3996, 0.7593, 0.8829], ["Si", 0.2378, 0.2778, 0.8938], ["O", 0.9766, 0.329, 0.9176], ["Si", 0.8582, 0.5021, 0.6361], ["Mg", 0.9991, 0.9483, 0.8846], ["O", 0.8594, 0.1784, 0.9627], ["Mg", 0.1435, 0.6484, 0.8322], ["N", 0.4813, 0.5118, 0.6682], ["N", 0.2823, 0.8071, 0.8554], ["Mg", 0.6463, 0.4717, 0.6802], ["O", 0.5321, 0.2706, 0.6697], ["N", 0.8616, 0.6887, 0.9598], ["Mg", 0.725, 0.9269, 0.8706], ["N", 0.2879, 0.93, 0.7669], ["O", 0.1527, 0.8326, 0.9614], ["Si", 0.5666, 0.9112, 0.6941], ["O", 0.378, 0.2546, 0.8983], ["Si", 0.7171, 0.2673, 0.7447], ["O", 0.575, 0.5159, 0.7692], ["O", 0.9421, 0.0968, 0.7461], ["Si", 0.4114, 0.5947, 0.6877], ["Si", 0.9324, 0.3802, 0.8327], ["O", 0.6016, 0.4922, 0.8606], ["Mg", 0.9069, 0.4962, 0.7132], ["O", 0.4611, 0.2645, 0.8002], ["Mg", 0.178, 0.4966, 0.6418], ["N", 0.6449, 0.8252, 0.9622], ["Si", 0.1452, 0.1446, 0.9468], ["N", 0.3848, 0.004, 0.9072], ["Mg", 0.7985, 0.3798, 0.9336], ["O", 0.352, 0.6373, 0.622], ["Mg", 0.9319, 0.1645, 0.8955], ["N", 0.4528, 0.1286, 0.8536], ["Si", 0.199, 0.5034, 0.7133], ["N", 0.134, 0.3062, 0.6249], ["N", 0.104, 0.1497, 0.9131], ["Si", 0.0581, 0.1803, 0.8414], ["Mg", 0.5954, 0.1901, 0.809], ["O", 0.0532, 0.357, 0.7687], ["O", 0.4301, 0.9197, 0.7037], ["N", 0.2186, 0.2869, 0.859], ["O", 0.9141, 0.0868, 0.6577], ["O", 0.7805, 0.8028, 0.7546], ["Mg", 0.1203, 0.4811, 0.8937], ["N", 0.0045, 0.4698, 0.9614], ["Si", 0.3555, 0.0996, 0.8844], ["Mg", 0.3323, 0.3657, 0.7299], ["Mg", 0.4284, 0.1235, 0.6989], ["O", 0.8634, 0.6469, 0.6233], ["Mg", 0.8074, 0.9936, 0.9443], ["O", 0.4808, 0.9555, 0.962], ["O", 0.3054, 0.3047, 0.7675], ["O", 0.5587, 0.9534, 0.8641], ["Mg", 0.2899, 0.1523, 0.8335], ["O", 0.6821, 0.2887, 0.9019], ["Si", 0.6261, 0.625, 0.8803], ["Mg", 0.7781, 0.6086, 0.7572], ["Mg", 0.601, 0.0812, 0.9001], ["O", 0.1961, 0.6652, 0.9078], ["Mg", 0.6784, 0.6604, 0.9473], ["Mg", 0.374, 0.2974, 0.6565], ["Si", 0.0675, 0.1525, 0.6417], ["O", 0.7176, 0.3686, 0.6217], ["O", 0.1174, 0.8216, 0.7207], ["N", 0.3044, 0.1696, 0.9578], ["Mg", 0.119, 0.1362, 0.7038], ["O", 0.3389, 0.158, 0.6225], ["O", 0.8577, 0.2737, 0.7291], ["Mg", 0.5376, 0.9987, 0.7444], ["Si", 0.428, 0.9567, 0.847], ["Mg", 0.1621, 0.6571, 0.9466], ["Mg", 0.4188, 0.5667, 0.928], ["Mg", 0.0649, 0.5503, 0.7731], ["Si", 0.9942, 0.265, 0.7408], ["O", 0.1259, 0.142, 0.8142], ["Mg", 0.6325, 0.1935, 0.6473], ["O", 0.8324, 0.4768, 0.6691], ["N", 0.0045, 0.9873, 0.9596], ["O", 0.7619, 0.2965, 0.8362], ["O", 0.2689, 0.4296, 0.9064], ["Si", 0.4957, 0.8192, 0.9513], ["O", 0.6565, 0.0258, 0.6684], ["Si", 0.9994, 0.3224, 0.9509], ["N", 0.3826, 0.569, 0.7229], ["O", 0.4782, 0.8375, 0.7685], ["O", 0.0351, 0.8392, 0.9147], ["N", 0.2443, 0.5757, 0.6802], ["Si", 0.759, 0.0169, 0.6432], ["O", 0.5908, 0.5659, 0.9126], ["O", 0.6671, 0.1731, 0.7724], ["Mg", 0.4957, 0.338, 0.9372], ["O", 0.98, 0.5017, 0.8097], ["O", 0.7696, 0.7749, 0.8793], ["Si", 0.3599, 0.8487, 0.7866], ["O", 0.4947, 0.6488, 0.8698], ["O", 0.3114, 0.9889, 0.6669], ["O", 0.025, 0.4722, 0.8597], ["N", 0.6972, 0.8623, 0.6267], ["Si", 0.329, 0.0116, 0.6344], ["O", 0.0653, 0.9573, 0.7589], ["O", 0.1269, 0.2874, 0.9619], ["O", 0.031, 0.785, 0.6727], ["O", 0.7496, 0.0289, 0.9086], ["Si", 0.919, 0.9409, 0.745], ["O", 0.4535, 0.9666, 0.8121], ["Si", 0.1199, 0.8392, 0.7561], ["Mg", 0.5651, 0.7425, 0.7489], ["O", 0.3447, 0.6815, 0.9637], ["O", 0.5871, 0.1786, 0.7238], ["Mg", 0.0108, 0.8384, 0.6371], ["O", 0.0308, 0.0127, 0.6214], ["N", 0.1245, 0.3224, 0.7165], ["O", 0.0089, 0.2854, 0.8249], ["O", 0.5229, 0.7627, 0.6784], ["O", 0.7708, 0.1436, 0.6228], ["Si", 0.9741, 0.7889, 0.703], ["Mg", 0.1917, 0.8286, 0.8917], ["Mg", 0.5297, 0.6896, 0.6412], ["N", 0.9306, 0.0627, 0.8611], ["O", 0.1925, 0.8736, 0.6203], ["O", 0.0991, 0.5565, 0.7277], ["O", 0.6459, 0.9198, 0.7224], ["Mg", 0.1687, 0.3209, 0.7946], ["O", 0.9953, 0.6911, 0.7663], ["O", 0.4792, 0.7717, 0.9195], ["Si", 0.0035, 0.831, 0.9477], ["Mg", 0.2912, 0.1211, 0.7608], ["Mg", 0.646, 0.3349, 0.8651], ["O", 0.7719, 0.4323, 0.7451], ["O", 0.1948, 0.0151, 0.8712], ["O", 0.4778, 0.029, 0.6228]]}, "definitions": "The barrier for holes is the channel's valence edge less the insulator's, and that for electrons is the insulator's conduction edge less the channel's. By our own rule, the glass's valence edge passes over one filled level for every 20 anions, which in oxides usually puts it 0.2 to 0.7 eV under the highest, and with nitrogen can put it further. Its conduction edge passes over up to as many empty levels that are spread over fewer than ten atoms.", "run_times": ["r²SCAN and HSE06 on the channel's crystal (4 atoms): 11 s on 16 vCPUs (Intel Xeon).", "melt, quench and vibrations of the glass with PET-MAD, 6 runs (125 atoms): 2,626 to 3,524 s each on 4 vCPUs (AMD EPYC).", "r²SCAN relaxation of the glass in the DFT code, 6 runs (125 atoms): 134 to 455 s each on 16 vCPUs (AMD EPYC, Intel Xeon).", "levels of the glass in the DFT code, once with HSE06 and twice with dielectric-dependent PBE0, 6 runs (125 atoms): 234 to 472 s each on 16 vCPUs (AMD EPYC, Intel Xeon).", "melt and quench of the insulator on the channel with PET-MAD, 10 runs (312 atoms): 884 to 1,759 s each on 16 vCPUs (AMD EPYC, Intel Xeon).", "r²SCAN relaxation of the stack in the DFT code, 10 runs (402 atoms): 502 to 1,183 s each on 16 vCPUs (AMD EPYC, Intel Xeon)."]}